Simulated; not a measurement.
{"material": "P-3m1 Zr₅Te₆(10-11) on P6/mmm La₁₀Si₈O₃(10-10)", "family": "joints between two conductors", "design": {"substrate": "La10Si8O3", "film": "Zr5Te6", "fit": 1}, "method": "One abrupt interface between two stoichiometric slabs in vacuum, at 0 K, with the film strained to the substrate. Indices are on the axes of each space group's standard setting. Each crystal was relaxed beforehand in r²SCAN+rVV10 in VASP. The learned potential PET-MAD ranked its faces and endings, and with D3 chose the arrangement, and but for magnetic metals and some other magnets set the film's thinning and inner displacements and each slab's far face, which DFT holds as they are. r²SCAN+rVV10 in our DFT code (PAW, 480 eV, dipole correction) relaxed up to 6 Å on each side of the interface, and the same atoms of each slab alone, for up to three pairs of endings. The values are those of the pair with the highest work of separation less the cost of its two cuts, which is the potential's less what the bare slabs gain in DFT.", "check_against_measurements": {"summary": "The works were compared with published values for 30 pairs. The 6 pairs of solid elements, whose values rest on estimated surface energies, were 0.27 J/m² off (root mean square), but the 24 of a metal on a carbide, nitride or boride, mostly measured as liquid drops and then raised by 28% (the median by which the solid metals' calculated surface energies exceed their liquids' measured surface tensions), were 1.3 J/m² too high on average, and their differences hardly beat predicting none (1.15 against 1.26 J/m²). The work functions of 41 faces, nearly all of elements, were 0.31 eV off, and 0.11 eV too low on average. Works between other compounds, and the distance, are unchecked. About a fifth of the library was added after this comparison: most of its magnets, ordered alloys and semimetals, every crystal of over 24 atoms, and those with Pr, Nd or a noble gas.", "properties": {"work of separation": {"bar": "missed, with an error in a change of 1.18 J/m², against a bar of 0.45 and 1.44 for predicting no change", "least_change_taken_as_resolved": "1.45 J/m²"}, "contact potential": {"bar": "missed, with an error in a change of 0.41 eV, against a bar of 0.30 and 0.82 for predicting no change", "least_change_taken_as_resolved": "0.45 eV"}}}, "warnings": ["Only those faces of Zr₅Te₆ that have small cells were tried, so it may have one of lower energy.", "Nothing tests how far the two crystals would react in time, or whether this interface could be grown. Other faces, endings or oxygen contents can give very different values."], "caution": "Some of these results are doubtful; see the notes after them.", "substrate": {"formula": "La10Si8O3", "space_group": "P6/mmm", "lattice_lengths_A": [10.943, 10.943, 4.663], "face": "(10-10)", "cells_in_the_ending": 1, "outer_planes_before_relaxing": "LaO, La at 0.8 Å, Si at 1.6 Å, La₂Si₂ at 2.7 Å (the cut goes through a plane of La₂O₂, and leaves it partly filled, with LaO)", "on_the_relaxed_bare_face": "each element's outermost atom lies at a depth of 0.0 Å for La, 0.3 Å for O and 1.8 Å for Si", "bare_work_function_eV": 2.4}, "film": {"formula": "Zr5Te6", "space_group": "P-3m1", "lattice_lengths_A": [11.77, 11.77, 7.124], "face": "(10-11)", "cells_in_the_ending": 1, "outer_planes_before_relaxing": "ZrTe₂, Te at 0.4 Å, Zr₂ at 1.4 Å, Te₅ at 1.9 Å (the cut goes through a plane of Zr₂Te₄, and leaves it partly filled, with ZrTe₂)", "on_the_relaxed_bare_face": "each element's outermost atom lies at a depth of 0.0 Å for Te and 0.8 Å for Zr", "note": "The lattice lengths are the unstrained crystal's, and the bare levels the strained film's.", "bare_work_function_eV": 4.03}, "fit": "1 cell of Zr₅Te₆(10-11) on 3 of La₁₀Si₈O₃(10-10), with [1-210] along [1-213], in 153.1 Å² and 192 atoms; the film is strained by +4.5% and +0.1% in the plane and −1.1% along its normal", "values": {"work_of_separation_J_per_m2": 1.19, "shortest_distance_across_A": 2.24, "contact_potential_eV": 1.63}, "standard_errors": {}, "definitions": {"work_of_separation_J_per_m2": "The energy to part the interface into two relaxed slabs, with the film still strained.", "shortest_distance_across_A": "The shortest distance between an atom of the substrate and one of the film.", "contact_potential_eV": "The film's work function less the substrate's, on the bare faces that join."}, "search": ["the learned potential PET-MAD, with D3's dispersion, relaxed 32 placings of 3 pairs of endings, and has a work of separation of 1.23 J/m² for this one", "La₁₀Si₈O₃ ends, before relaxing and in one cell of its face, in LaO, La at 0.8 Å, Si at 1.6 Å, La₂Si₂ at 2.7 Å (the cut goes through a plane of La₂O₂, and leaves it partly filled, with LaO)", "Zr₅Te₆ ends, before relaxing and in one cell of its face, in ZrTe₂, Te at 0.4 Å, Zr₂ at 1.4 Å, Te₅ at 1.9 Å (the cut goes through a plane of Zr₂Te₄, and leaves it partly filled, with ZrTe₂)"], "other_endings": ["in the same DFT with La₁₀Si₈O₃ ending in La₂Si₂, Si at 1.2 Å, La at 2.0 Å, La₂O₂ at 2.7 Å, which ranks 0.14 J/m² behind: contact potential +1.04 eV and work of separation 1.07 J/m², with a bare work function of 2.99 eV for La₁₀Si₈O₃ and Zr–Si nearest across (its joined cell's furthest atom, of Zr, moved 1.59 Å; less sure, for a rearranged joined cell and the start of a reaction or of mixing)", "in the same DFT with La₁₀Si₈O₃ ending in La₂Si₂O, La₂Si₂ at 2.0 Å, which ranks 0.32 J/m² behind: contact potential +1.04 eV and work of separation 0.90 J/m², with a bare work function of 2.99 eV for La₁₀Si₈O₃ and Zr–Si nearest across (its joined cell's furthest atom, of Zr, moved 1.99 Å; less sure, for a rearranged joined cell and a slab that may have changed form)"], "bonding": "shortest distance across 2.24 Å (Zr–O, the film's atom first); contacts within 1.17 times their covalent radii and 0.7 Å of both atoms' shortest: Zr–O 0.7 per nm² at 2.24 Å, Zr–Si 0.7 per nm² at 2.72 Å, Te–La 9.1 per nm² at 3.12–3.72 Å, Zr–La 2.0 per nm² at 3.31–3.84 Å", "structure": {"cell_A": [[4.663, 10.943, 0.0], [-13.988, 0.0, 0.0], [0.0, 0.0, 44.8]], "symbols": "La O La Si Si Si La La La La Si Si O La La Si Si Si La La La O O La Si Si Si La La La La Si Si O La La Si Si Si La La O La O La Si Si Si La La La La Si Si O La La Si Si Si La La La O O La Si Si Si La La La La Si Si O La La Si Si Si La La O La O La Si Si Si La La La La Si Si O La La Si Si Si La La La O O La Si Si Si La La La La Si Si O La La Si Si Si La La O Te Te Zr Te Zr Zr Te Te Te Te Te Zr Zr Zr Te Zr Zr Zr Te Zr Zr Zr Te Te Te Te Te Zr Zr Te Te Te Zr Zr Te Te Te Zr Zr Te Te Te Te Te Zr Zr Zr Te Zr Zr Zr Te Zr Zr Zr Te Te Te Te Te Zr Zr Te Zr Te Te", "substrate_atoms": 126, "positions_from_the_learned_potential_A": [[-6.99, 8.6, 6.67], [-9.32, 8.01, 6.84], [-9.32, 5.76, 7.45], [-11.66, 0.01, 8.36], [-6.99, 6.71, 9.2], [-6.99, 4.31, 9.07], [-9.33, 1.98, 9.24], [-9.32, 8.98, 9.39], [-9.32, 5.48, 11.26], [-7.0, 0.04, 11.38], [-6.99, 7.87, 11.31], [-6.99, 3.16, 11.21], [-9.33, 0.06, 11.4], [-9.33, 8.92, 13.27], [-9.33, 2.02, 13.27], [-6.99, 4.28, 13.34], [-6.99, 6.66, 13.34], [-6.99, 0.0, 14.44], [-9.33, 5.47, 15.26], [-6.99, 2.74, 16.02], [-6.99, 8.21, 16.02], [-9.33, 2.74, 16.02], [-9.33, 8.21, 16.02], [-9.33, 0.0, 16.77], [-6.99, 5.47, 17.6], [-6.99, 1.19, 18.69], [-6.99, 9.75, 18.69], [-9.33, 7.49, 18.76], [-9.33, 3.45, 18.76], [-9.32, 0.01, 20.83], [-7.0, 5.52, 20.73], [-6.98, 2.37, 20.76], [-6.97, 8.61, 20.85], [-9.31, 5.35, 20.43], [-9.37, 3.5, 22.64], [-9.41, 7.62, 22.95], [-6.95, 9.79, 22.98], [-6.99, 1.25, 22.85], [-7.06, 5.78, 23.73], [0.03, 0.35, 24.73], [-7.13, 3.37, 25.51], [-9.39, 2.73, 24.89], [-2.33, 8.6, 6.67], [-4.66, 8.01, 6.84], [-4.66, 5.76, 7.45], [-7.0, 0.01, 8.36], [-2.33, 6.71, 9.2], [-2.33, 4.31, 9.07], [-4.66, 1.98, 9.24], [-4.66, 8.98, 9.39], [-4.66, 5.48, 11.26], [-2.33, 0.04, 11.38], [-2.33, 7.87, 11.31], [-2.33, 3.16, 11.21], [-4.66, 0.06, 11.4], [-4.66, 8.92, 13.27], [-4.66, 2.02, 13.27], [-2.33, 4.28, 13.34], [-2.33, 6.66, 13.34], [-2.33, 0.0, 14.44], [-4.66, 5.47, 15.26], [-2.33, 2.74, 16.02], [-2.33, 8.21, 16.02], [-4.66, 2.74, 16.02], [-4.66, 8.21, 16.02], [-4.66, 0.0, 16.77], [-2.33, 5.47, 17.6], [-2.33, 1.19, 18.69], [-2.33, 9.75, 18.69], [-4.66, 7.49, 18.76], [-4.66, 3.45, 18.76], [-4.67, 0.02, 20.8], [-2.35, 5.54, 20.62], [-2.35, 2.38, 20.73], [-2.34, 8.64, 20.85], [-4.68, 5.32, 20.48], [-4.65, 3.47, 22.71], [-4.58, 7.54, 22.98], [-2.34, 9.8, 22.97], [-2.33, 1.25, 22.82], [-2.29, 5.5, 23.51], [-9.39, 0.35, 24.79], [-2.17, 3.29, 25.44], [-4.62, 2.54, 25.28], [2.34, 8.6, 6.67], [0.01, 8.01, 6.84], [0.01, 5.76, 7.45], [-2.34, 0.01, 8.36], [2.34, 6.71, 9.2], [-11.65, 4.31, 9.07], [-0.0, 1.98, 9.24], [0.0, 8.98, 9.39], [0.0, 5.48, 11.26], [-11.66, 0.04, 11.38], [2.33, 7.87, 11.31], [-11.66, 3.16, 11.21], [-0.0, 0.06, 11.4], [0.0, 8.92, 13.27], [0.0, 2.02, 13.27], [-11.66, 4.28, 13.34], [2.33, 6.66, 13.34], [-11.66, 0.0, 14.44], [0.0, 5.47, 15.26], [-11.66, 2.74, 16.02], [2.33, 8.21, 16.02], [0.0, 2.74, 16.02], [0.0, 8.21, 16.02], [0.0, 0.0, 16.77], [-11.66, 5.47, 17.6], [-11.66, 1.19, 18.69], [2.33, 9.75, 18.69], [0.0, 7.49, 18.76], [0.0, 3.45, 18.76], [-13.98, 0.02, 20.83], [2.33, 5.55, 20.62], [-11.65, 2.37, 20.72], [2.31, 8.63, 20.82], [-0.0, 5.37, 20.43], [0.03, 3.51, 22.6], [-0.01, 7.53, 22.9], [2.3, 9.82, 22.9], [-11.64, 1.23, 22.82], [2.31, 5.54, 23.54], [-4.6, 0.21, 24.69], [-11.67, 3.41, 25.51], [0.11, 2.72, 24.9], [-10.2, 6.12, 38.13], [-4.26, 1.74, 37.68], [1.31, 7.36, 37.33], [-1.06, 8.87, 37.71], [-6.57, 0.46, 36.56], [-5.34, 3.99, 36.37], [-4.78, 10.33, 36.38], [-6.44, 6.75, 36.22], [-8.08, 3.06, 36.36], [2.51, 9.49, 36.0], [-0.59, 1.98, 36.01], [-10.56, 4.56, 35.66], [-11.83, 0.77, 35.53], [-9.23, 7.48, 35.75], [0.52, 5.58, 35.42], [-3.36, 1.06, 34.83], [-0.12, 8.67, 34.91], [-2.08, 4.17, 34.86], [-2.85, 7.17, 34.47], [-8.98, 1.26, 34.15], [-7.59, 5.0, 34.15], [-5.41, 8.61, 34.01], [-4.65, 3.58, 33.75], [-6.09, 0.1, 33.87], [-8.26, 9.71, 33.88], [-11.5, 2.71, 33.55], [-10.17, 6.22, 33.42], [-0.32, 1.42, 33.19], [2.91, 9.17, 33.15], [0.47, 7.87, 32.13], [-1.02, 4.18, 32.2], [-7.77, 2.99, 32.03], [-2.39, 8.82, 32.05], [-3.52, 5.75, 31.99], [-2.8, 0.64, 32.01], [-6.36, 6.7, 31.95], [-4.92, 10.39, 31.86], [-10.26, 2.14, 30.84], [-8.79, 5.45, 30.81], [-13.0, 0.77, 30.64], [-9.76, 8.42, 30.58], [-11.6, 4.77, 30.13], [-5.92, 0.04, 30.33], [-4.39, 3.55, 30.13], [-0.22, 6.41, 29.86], [-1.61, 1.99, 29.79], [1.48, 9.43, 29.76], [-3.11, 7.36, 29.61], [-7.24, 2.6, 29.22], [-3.92, 10.43, 29.17], [-5.87, 5.89, 29.15], [-6.35, 8.91, 28.27], [-12.77, 2.59, 28.56], [-10.73, 6.96, 28.4], [-9.29, 10.2, 28.38], [-8.39, 5.17, 27.9], [-10.05, 1.73, 28.01], [-2.51, 0.44, 27.43], [-0.99, 4.28, 28.1], [0.78, 7.55, 27.26], [-4.63, 2.59, 27.51], [-1.28, 9.06, 28.29], [-4.58, 5.5, 26.6], [-7.02, 7.07, 26.09], [-6.87, 0.49, 26.95], [-9.65, 8.35, 26.09]], "relaxed_positions_A": [[-6.99, 8.6, 6.67], [-9.32, 8.01, 6.84], [-9.32, 5.76, 7.45], [-11.66, 0.01, 8.36], [-6.99, 6.71, 9.2], [-6.99, 4.31, 9.07], [-9.33, 1.98, 9.24], [-9.32, 8.98, 9.39], [-9.32, 5.48, 11.26], [-7.0, 0.04, 11.38], [-6.99, 7.87, 11.31], [-6.99, 3.16, 11.21], [-9.33, 0.06, 11.4], [-9.33, 8.92, 13.27], [-9.33, 2.02, 13.27], [-6.99, 4.28, 13.34], [-6.99, 6.66, 13.34], [-6.99, 0.0, 14.44], [-9.33, 5.47, 15.26], [-6.99, 2.74, 16.02], [-6.99, 8.21, 16.02], [-9.33, 2.74, 16.02], [-9.33, 8.21, 16.02], [-9.33, 0.0, 16.77], [-6.99, 5.47, 17.6], [-6.99, 1.19, 18.69], [-6.99, 9.75, 18.69], [-9.33, 7.49, 18.76], [-9.33, 3.45, 18.76], [-9.33, 0.02, 20.82], [-7.0, 5.49, 20.79], [-7.0, 2.38, 20.76], [-6.98, 8.6, 20.85], [-9.31, 5.41, 20.34], [-9.37, 3.5, 22.68], [-9.39, 7.65, 22.97], [-6.98, 9.83, 22.96], [-7.02, 1.26, 22.85], [-7.07, 5.81, 23.78], [0.02, 0.4, 24.74], [-7.11, 3.34, 25.5], [-9.44, 2.74, 24.93], [-2.33, 8.6, 6.67], [-4.66, 8.01, 6.84], [-4.66, 5.76, 7.45], [-7.0, 0.01, 8.36], [-2.33, 6.71, 9.2], [-2.33, 4.31, 9.07], [-4.66, 1.98, 9.24], [-4.66, 8.98, 9.39], [-4.66, 5.48, 11.26], [-2.33, 0.04, 11.38], [-2.33, 7.87, 11.31], [-2.33, 3.16, 11.21], [-4.66, 0.06, 11.4], [-4.66, 8.92, 13.27], [-4.66, 2.02, 13.27], [-2.33, 4.28, 13.34], [-2.33, 6.66, 13.34], [-2.33, 0.0, 14.44], [-4.66, 5.47, 15.26], [-2.33, 2.74, 16.02], [-2.33, 8.21, 16.02], [-4.66, 2.74, 16.02], [-4.66, 8.21, 16.02], [-4.66, 0.0, 16.77], [-2.33, 5.47, 17.6], [-2.33, 1.19, 18.69], [-2.33, 9.75, 18.69], [-4.66, 7.49, 18.76], [-4.66, 3.45, 18.76], [-4.68, 0.03, 20.8], [-2.35, 5.51, 20.67], [-2.34, 2.38, 20.73], [-2.34, 8.61, 20.83], [-4.69, 5.35, 20.38], [-4.68, 3.46, 22.69], [-4.65, 7.61, 23.05], [-2.34, 9.81, 22.96], [-2.34, 1.27, 22.81], [-2.32, 5.61, 23.55], [-9.42, 0.4, 24.82], [-2.23, 3.36, 25.36], [-4.66, 2.51, 25.26], [2.34, 8.6, 6.67], [0.01, 8.01, 6.84], [0.01, 5.76, 7.45], [-2.34, 0.01, 8.36], [2.34, 6.71, 9.2], [-11.65, 4.31, 9.07], [-0.0, 1.98, 9.24], [0.0, 8.98, 9.39], [0.0, 5.48, 11.26], [-11.66, 0.04, 11.38], [2.33, 7.87, 11.31], [-11.66, 3.16, 11.21], [-0.0, 0.06, 11.4], [0.0, 8.92, 13.27], [0.0, 2.02, 13.27], [-11.66, 4.28, 13.34], [2.33, 6.66, 13.34], [-11.66, 0.0, 14.44], [0.0, 5.47, 15.26], [-11.66, 2.74, 16.02], [2.33, 8.21, 16.02], [0.0, 2.74, 16.02], [0.0, 8.21, 16.02], [0.0, 0.0, 16.77], [-11.66, 5.47, 17.6], [-11.66, 1.19, 18.69], [2.33, 9.75, 18.69], [0.0, 7.49, 18.76], [0.0, 3.45, 18.76], [-13.98, 0.02, 20.81], [2.34, 5.52, 20.67], [-11.65, 2.38, 20.72], [2.32, 8.62, 20.81], [-0.0, 5.41, 20.35], [0.04, 3.51, 22.61], [-0.01, 7.57, 22.98], [2.3, 9.84, 22.89], [-11.65, 1.25, 22.82], [2.32, 5.57, 23.6], [-4.59, 0.23, 24.69], [-11.72, 3.44, 25.58], [0.08, 2.77, 24.9], [-10.12, 6.05, 38.16], [-4.18, 1.67, 37.71], [1.4, 7.29, 37.36], [-0.97, 8.8, 37.74], [-6.49, 0.39, 36.59], [-5.25, 3.93, 36.4], [-4.7, 10.27, 36.41], [-6.36, 6.68, 36.25], [-8.0, 2.99, 36.39], [2.59, 9.42, 36.03], [-0.51, 1.91, 36.04], [-10.48, 4.5, 35.69], [-11.75, 0.7, 35.56], [-9.14, 7.42, 35.78], [0.6, 5.51, 35.45], [-3.28, 1.0, 34.86], [-0.04, 8.6, 34.94], [-2.0, 4.1, 34.89], [-2.76, 7.11, 34.5], [-8.9, 1.19, 34.18], [-7.51, 4.93, 34.18], [-5.33, 8.54, 34.04], [-4.57, 3.51, 33.78], [-6.01, 0.03, 33.9], [-8.18, 9.65, 33.91], [-11.42, 2.64, 33.58], [-10.09, 6.16, 33.45], [-0.23, 1.35, 33.22], [2.99, 9.1, 33.18], [0.55, 7.81, 32.16], [-0.93, 4.12, 32.23], [-7.69, 2.92, 32.06], [-2.31, 8.76, 32.08], [-3.44, 5.68, 32.02], [-2.72, 0.57, 32.04], [-6.31, 6.63, 31.96], [-4.83, 10.34, 31.92], [-10.17, 2.12, 30.85], [-8.75, 5.33, 30.85], [-12.9, 0.71, 30.72], [-9.71, 8.37, 30.59], [-11.53, 4.68, 30.08], [-5.78, -0.08, 30.33], [-4.3, 3.45, 30.2], [-0.45, 6.2, 30.12], [-1.51, 1.92, 29.83], [1.61, 9.45, 29.85], [-3.15, 7.31, 29.66], [-7.1, 2.53, 29.26], [-3.82, 10.36, 29.24], [-5.77, 5.75, 29.2], [-6.28, 8.88, 28.24], [-12.7, 2.47, 28.58], [-10.46, 6.86, 28.38], [-9.23, 10.25, 28.4], [-8.31, 4.99, 27.98], [-9.96, 1.66, 28.04], [-2.52, 0.4, 27.47], [-0.92, 4.2, 28.06], [0.91, 7.45, 27.66], [-4.55, 2.67, 27.49], [-1.3, 8.92, 28.28], [-4.61, 5.52, 26.59], [-7.16, 6.99, 26.24], [-6.83, 0.4, 26.98], [-9.67, 8.41, 26.09]], "largest_force_eV_per_A": 0.048}, "notes_on_the_results": {"warnings": ["The joined cell has rearranged, moving an atom of Zr in Zr₅Te₆ by 2.2 Å, and another search could end elsewhere.", "In the joined cell, through much of the slab of Zr₅Te₆, some distances between neighbours have changed by about 0.4 Å beyond any strain, so it may no longer have the structure that is named."]}, "run_times": ["structure search with the learned potential PET-MAD and D3 (192 atoms): 543 s on 16 vCPUs (AMD EPYC).", "r²SCAN+rVV10 relaxation of a slab in our DFT code, 3 runs (126 to 192 atoms): 2,013 to 12,416 s each on 16 vCPUs (AMD EPYC, Intel Xeon).", "r²SCAN+rVV10 single point of a slab in our DFT code, 2 runs (126 to 192 atoms): 841 to 6,097 s each on 60 vCPUs (Intel Xeon).", "r²SCAN+rVV10 relaxation of a slab in our DFT code, 5 runs (66 to 192 atoms): 185 to 1,291 s each on 16 vCPUs (AMD EPYC, Intel Xeon).", "r²SCAN+rVV10 single point of a slab in our DFT code, 3 runs (66 to 126 atoms): 100 to 910 s each on 16 vCPUs (AMD EPYC, Intel Xeon).", "r²SCAN+rVV10 single point of a slab in our DFT code, 2 runs (192 atoms): 634 to 902 s each on 60 vCPUs (Intel Xeon).", "r²SCAN+rVV10 single point of a slab in our DFT code, with no result as it stopped with an error, 2 runs: 770 to 962 s each on 16 vCPUs (Intel Xeon)."]}